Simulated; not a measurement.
{"fragment": "SiH3", "formula": "SiH3", "covered_by": "Br*, 12 in the cell, or 8.8 a nm²", "face": "C54-TiSi₂(111)", "about": "Part of a network of reactions for the thermal atomic layer deposition of TiSi2 on itself. The slab was cut from the crystal at rev-vdW-DF2's lattice (a = 4.805, b = 8.267, c = 8.541 Å), and is 6.9 Å thick, with its lowest 42% of atoms held and Si outermost. In rev-vdW-DF2 it had the lowest surface energy of 26 endings of 9 low-index faces that aren't polar, each in its smallest cell, at chemical potentials midway between those of the film's equilibria with its two neighbouring solids. In rev-vdW-DF2's tests of this slab with Cl, CO and an adatom, a finer k-mesh than the energies' moved an energy of adsorption by up to 0.01 eV (1.1%), a wider cell (where the site was the same) by 0.006 eV (0.5%), and more held layers by 0.04 eV (3.5%), where the percentages are of those energies' mean size. The film is taken to be this form of the crystal, though it may grow in another, or be amorphous.", "method": "Plane-wave PAW DFT in our DFT code. rev-vdW-DF2 made the structures and vibrations, from starts that learned potentials proposed, and r²SCAN+rVV10, optB88-vdW and RPBE are single points on those structures. optB88-vdW is close kin to rev-vdW-DF2, so their agreement shows little. RPBE has no dispersion, so it binds large fragments too weakly, to the slab and to each other. A star marks what is adsorbed. Energies are electronic, with no zero-point energy unless they say so. PET-MAD ran with D3 dispersion. The slab is Ti24Si48, with its lowest 30 atoms held, in a cell of 1.36 nm² by 22.5 Å, with a dipole correction. Its k-mesh is 2×2 shifted for structures and 3×3 for energies, which are extrapolated from a Gaussian smearing of 0.2 eV. Each energy had a search for lower electronic states. rev-vdW-DF2's also tested for a magnet, and the other methods have spin only where it found one. In a bond or a structure the slab's atoms are marked (s) and the layer's (l), and z is from the slab's highest atom under the layer alone. Atoms count as bonded within 1.22 times the sum of their covalent radii plus 0.1 Å, and hollows of different stacking aren't told apart. Wavenumbers are with the slab held still, so by the reduced mass the stretch of a bond to one of its atoms is too low, by up to about half where that atom is much the lighter. The layer is held still too, so the stretch of a heavy atom's bond to one of its light atoms can be several times too low. The layer's copies are spectators, and whatever the equation names is added to them. Every structure has that same count, which stay whole on the slab but are arranged anew, and its energy is taken against the layer alone, as its own search arranged it, which needn't be the lowest way. What is added can squeeze the spectators into the rest of a small cell, which can cost more than on a wide face at this coverage. Only a metal atom that is added, bare or in a complex, may bond to spectators, and not if one of its ligands is their like. Any other bond to one counts as another species, and so as another step. Whether such a layer would form, or last at a process's temperature, isn't tested here.", "the_layer_alone_in_rev-vdW-DF2": {"copies_by_their_bonds": {"Br to 1 Si and 1 Ti": 5, "Br to 1 Si": 4, "Br to 1 Si and 2 Ti": 2, "Br to 2 Si and 1 Ti": 1}, "it_rebuilds_the_face": "It moves atoms of the slab by up to about 1.8 Å."}, "known_errors": ["Against 9 binding energies of H, O and small molecules on Ru, Rh and Ir, derived from measurements, the mean absolute error was 0.33 eV (29% of the mean size) in rev-vdW-DF2, 0.49 (43%) in r²SCAN+rVV10, 0.33 (29%) in optB88-vdW and 0.29 (25%) in RPBE. In rev-vdW-DF2, all of them were too strong. RPBE's error is mostly that of NH₃ and two alkanes, which it binds too weakly or not at all. In rev-vdW-DF2, 7 differences between them of over 0.2 eV (0.61 on average) were 25% off, and 100% had the right sign. So rev-vdW-DF2 missed our pass mark (0.2 eV and 25%, with differences under 50% off and 85% right in sign). Trends between faces are barely tested. No measured case had a halogen, a precursor or a large ligand, or was on Mo or a compound.", "That check is of clean faces. Among spectators only two values were checked, water's binding among O on Ru and CO's barrier to burning among O on Rh (with 0.44 of a layer, against the measured 0.5), and the mean absolute error was 0.18 eV (20% of the mean size) in rev-vdW-DF2, 0.33 (37%) in r²SCAN+rVV10, 0.18 (21%) in optB88-vdW and 0.27 (30%) in RPBE. These are too few for a pass.", "A lower arrangement may exist. A fragment that is no step's reactant has seldom had such a start.", "Of 161 random states and tops on covered faces, a search twice as long from another seed found one lower by over 0.1 eV for 29 (18%), by 1.12 eV at most, and only a higher one for 25. It found one for 1 of the 2 that had none.", "In 14 random cases with no spin in the narrower cells, VASP's r²SCAN+rVV10 gave the saddles' heights over their two ends within 0.008 eV of this program's on average (1.0% of their mean size), and 0.04 eV at worst."], "search": "The learned potential PET-MAD relaxed 68 starts, and then 32 changes to the lowest. Some were set aside, as a spectator rose out of contact with the slab (24 starts); one of the slab's atoms left its site (9 starts); it bonded to a spectator (3 starts); two spectators came within bonding distance (2 starts); it broke up (1 start). Another learned potential relaxed the lowest again. DFT relaxed 4 of the proposed structures.", "reaction": "SiH4(g) → SiH3* + 0.5 H2(g)", "its_energy_eV": {"covered": {"rev-vdW-DF2": 0.33, "r²SCAN+rVV10": 0.56, "optB88-vdW": 0.4, "RPBE": 1.26, "range": "0.93 eV, 146% of their mean size (0.23 eV without RPBE)", "signs": "agree"}, "clean": {"rev-vdW-DF2": -0.4, "r²SCAN+rVV10": -0.43, "optB88-vdW": -0.35, "RPBE": 0.02}}, "rise_from_the_clean_face_eV": {"rev-vdW-DF2": 0.73, "r²SCAN+rVV10": 0.99, "optB88-vdW": 0.74, "RPBE": 1.23, "range": "0.50 eV, 54% of their mean size (0.26 eV without RPBE)", "signs": "agree"}, "in_rev-vdW-DF2": {"bonded": "Si to 1 Si", "bonded_on_the_clean_face": "Si to 1 Si and 1 Ti; H to 1 Ti", "bonds_to_the_slab_Å": {"Si1–Si(s)": [2.42]}, "own_bonds_Å": {"Si1–H2": 1.49, "Si1–H3": 1.49, "Si1–H4": 1.49}, "bader_charge_e": 0.1, "bader_charges_e": {"Si1": 2.02, "H2": -0.64, "H3": -0.65, "H4": -0.64}, "work_function_eV": {"the_layer_alone": 5.2, "with_it": 5.25}, "wavenumbers_cm-1": "143 151 247 331 464 484 807 889 909 2155 2178 2188", "to_the_nearest_spectators_Å": ["H2–Br(l) 3.01", "H4–Br(l) 3.03", "Si1–Br(l) 3.40"], "structure_Å": "Si1 0.00 0.00 1.61; H2 1.33 0.05 2.28; H3 -0.86 1.07 2.19; H4 -0.64 -1.33 1.83; Si(s) 0.24 0.16 -0.79; Br(l) 3.92 0.95 1.03; Br(l) -3.11 -2.69 0.74; Br(l) 2.25 -2.46 0.95"}, "doubts": ["Some of these results are doubtful; see the notes after them."], "notes_on_the_results": {"doubts": ["SiH3*, with the layer, moves an atom of the slab by about 2.11 Å, so it doesn't simply lie on the face as that was cut.", "In rev-vdW-DF2 2 of 4 starts of SiH3* didn't stay as they were. The lowest of those moved an atom of the surface by 2.7 Å, 0.30 eV below the given state, which may be short-lived.", "The layer itself may not last. In rev-vdW-DF2 a structure of it in which one of the slab's atoms left its site lay 0.65 eV lower, and was set aside."]}, "run_times": ["a search for a fragment's layers with the learned potential PET-MAD (96 atoms): 2,700 s on 16 vCPUs (AMD EPYC).", "anneals by molecular dynamics, and relaxations with a learned potential, and not DFT (84 atoms): 110 s on one shared H100.", "relaxations with a learned potential, and not DFT, 2 runs (84 to 88 atoms): 2 to 3 s each on one shared H100.", "rev-vdW-DF2 relaxation of a slab in our DFT code, 9 runs (84 to 88 atoms): 79 to 656 s each on 16 vCPUs (AMD EPYC, Intel Xeon).", "rev-vdW-DF2 single point on a slab in our DFT code, with a search for lower electronic states, 4 runs (84 to 88 atoms): 52 to 561 s each on 16 vCPUs (AMD EPYC, Intel Xeon).", "a search for a fragment's poses with the learned potential PET-MAD (76 atoms): 189 s on 16 vCPUs (AMD EPYC).", "a search for a fragment's poses among spectators with the learned potential PET-MAD (88 atoms): 364 s on 16 vCPUs (AMD EPYC).", "r²SCAN+rVV10 single point on a slab in our DFT code, with a search for lower electronic states, 2 runs (84 to 88 atoms): 122 to 123 s each on 16 vCPUs (AMD EPYC).", "optB88-vdW single point on a slab in our DFT code, with a search for lower electronic states, 2 runs (84 to 88 atoms): 56 to 116 s each on 16 vCPUs (AMD EPYC, Intel Xeon).", "RPBE single point on a slab in our DFT code, with a search for lower electronic states, 2 runs (84 to 88 atoms): 41 to 43 s each on 16 vCPUs (AMD EPYC, Intel Xeon).", "rev-vdW-DF2 force constants of an adsorbate by finite differences in our DFT code (88 atoms): 313 s on 16 vCPUs (AMD EPYC)."]}